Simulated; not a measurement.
{"formula": "PbSe", "space_group": "P6_3mc", "property": "spin–orbit splittings at the band edges", "method": {"name": "r²SCAN with spin–orbit coupling", "program": "dft", "known_error": "In our tests on 11 semiconductors with no atom heavier than tellurium, r²SCAN's split-off energies were typically 5% under the measured ones (in Carrier and Wei, arXiv:cond-mat/0403409), while its gaps are usually too narrow, and its spin splittings have had only one test against measurement (Sakano et al., arXiv:1205.3005)."}, "notes": ["The bands, and so the gap, were made self-consistent with spin–orbit coupling, with no atom moved.", "Coordinates of k are in the reciprocal axes of the conventional cell.", "The remaining notes are on the crystal's structure and ground state.", "Without spin–orbit coupling, the gap in r²SCAN+rVV10 of a compound of Pb, Bi or Po can be far wider than the real one, as it is in PbTe and Bi₂Te₃.", "With spin–orbit coupling a gap in r²SCAN+rVV10 is usually too narrow, so it needn't be nearer the real one than the gap without."], "caution": "Some of these results are doubtful; see the notes after them.", "structure": {"cell": {"a": 4.234, "c": 7.625}, "sites": [["Pb", "2a", 0, 0, 0], ["Se", "2b", "1/3", "2/3", 0.2243]], "relaxed_in": "r²SCAN+rVV10", "starting_structure": "a calculated one from the Alexandria database"}, "values": {"r²SCAN_gap_without_the_coupling_eV": 0.37, "r²SCAN_gap_with_the_coupling_eV": 0.05, "valence_top_at": "near k = (0.04, 0.02, 0)", "conduction_bottom_at": "near k = (0.5, 0.01, 0)", "valence_spin_splitting_meV": 270, "valence_spin_splitting_coefficient_α_eV_Å": 1.4, "conduction_spin_splitting_meV": 7, "conduction_spin_splitting_coefficient_α_eV_Å": 0.45}, "measured": ["Measured on PbSe (Fm-3m): band gap 0.28 eV (direct).", "Measured on PbSe (Fm-3m): band gap 0.27 eV (powder, diffuse reflectance).", "Measured on PbSe (halite, Fm-3m): band gap 0.26 eV (298 K)."], "ground_state": {"method": "r²SCAN+rVV10", "program": "dft", "energy_above_hull_meV_per_atom": 56, "magnetic_order": "none"}, "notes_on_the_results": {"notes": ["In so narrow a gap the coupling may have inverted the bands, which this calculation doesn't check.", "r²SCAN's gap with the coupling, 0.05 eV, is well under HSE06's with spin–orbit coupling, 0.11, which can make the spin splittings many times too large.", "Without the coupling, neither edge is a threefold level that lies clear of the other bands, so no split-off energy is given.", "Spins at the valence edge: the band's two branches lie 271 meV apart. The edge lies 0.090 Å⁻¹ from Γ, where time reversal makes them meet, and 232 meV higher than the band there. Near Γ they part by 2αk, with a linear coefficient α of 1.37 eV Å across [0 0 1] and next to nothing along it. The spins circle round the point at right angles to k, in Rashba's pattern. Their component along any one axis makes up at most 50% of their squared length, with each direction of k weighted by its splitting squared.", "Spins at the conduction edge: the band's two branches lie 6.9 meV apart. The edge lies 0.008 Å⁻¹ from M, where time reversal makes them meet, and 1.4 meV lower than the band there. Near M they part by 2αk, with a linear coefficient α of 0.45 eV Å along [0 1 0], 0.08 along [2 1 0], and next to nothing at right angles to both. The spins keep mostly to one axis, along [2 1 0]. Their component along it makes up 97% of their squared length, with each direction of k weighted by its splitting squared. The points that are equivalent to it, or nearly, have other axes, and over them all the share is 50%.", "The remaining notes are on the crystal's structure and ground state.", "The crystal lies 56 meV per atom above another structure of this formula, a measured one (COD 9011360) in space group Fm-3m."]}, "run_times": {"this_property": ["r²SCAN single point, 2 runs (4 atoms): 2 s (108 k-points) and 5 s (405 k-points) on 4 vCPUs (AMD EPYC).", "r²SCAN single point with band energies, 4 runs (4 atoms, 256 k-points): from 5 s (bands at 27 k-points) to 12 s (bands at 110 k-points) on 4 vCPUs (AMD EPYC), summing to 27 s.", "r²SCAN+SOC single point with band energies (4 atoms, 196 k-points, with a search for the band edges): 53 s on 16 vCPUs (Intel Xeon).", "Together these used 16 vCPU-minutes."]}}